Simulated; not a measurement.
{"formula": "Sr6Ga5N", "space_group": "R-3c", "property": "surface energy and work function", "of": {"face": "(1 0 -1 1)", "terminations": ["Ga, with Sr at 0.13 Å, SrGa (out of Sr2Ga) at 0.33 Å and Sr at 1.09 Å beneath it as cut", "Ga, with Sr at 0.13 Å, Sr (out of Sr2Ga) at 0.30 Å and Sr at 1.09 Å beneath it as cut"]}, "method": {"name": "r²SCAN on a slab", "program": "dft", "known_error": "In our r²SCAN tests, work functions were 0.2 eV too low on average and up to 0.7 (37 faces of 16 crystals), and five elements' mean surface energies within 21% of measurement; compounds' are untested."}, "notes": ["The surface stress is rough: in our test on one face of a metal, it went from 0.8 to 1.9 N/m with the mesh and the thickness.", "The cut isn't flat, but goes round some atoms.", "The cut breaks 18.5 Sr–Ga (3.28 to 3.48 Å) and 4.9 Ga–Ga (2.70 to 2.71 Å) bonds per nm², for the two new faces together.", "The slab's two sides differ, so its energy and stress are their means, and any pair of numbers is in the order of the terminations.", "The slab is bare and stoichiometric. A learned potential (PET-OMat) chose its cut and starting positions, from which r²SCAN relaxed it, with its middle held. A reconstruction may have been missed, and no other thickness was tried."], "structure": {"cell": {"a": 7.552, "c": 40.238}, "sites": [["Sr", "36f", 0.0127, 0.4454, 0.2027], ["Ga", "12c", 0, 0, 0.1953], ["Ga", "18e", 0.7931, 0, 0.25], ["N", "6b", 0, 0, 0]], "relaxed_in": "r²SCAN", "starting_structure": "a calculated one from the Materials Project", "slab": {"atoms": 48, "thickness_A": 12.9, "surface_cell": {"a": 7.55, "b": 14.1, "gamma": 105.5}}}, "values": {"mean_surface_energy_J_per_m2": 0.8, "work_function_eV": [2.66, 2.66], "mean_tensile_surface_stress_averaged_over_directions_N_per_m": 0.2, "outer_atoms_move_out_from_slab_middle_A": [{"Ga": -0.43}, {"Ga": -0.38}]}, "ground_state": {"method": "r²SCAN", "program": "dft", "energy_above_hull_meV_per_atom": 0, "magnetic_order": "none"}, "notes_on_the_results": {"notes": ["Another cut of this face gives 0.78 J/m², as the mean of its two sides."]}, "run_times": {"this_property": ["The learned potential PET-OMat, first guess at the structure, which DFT may not use (24 atoms): 6 s on 4 vCPUs (AMD EPYC).", "The learned potential PET-OMat, screening and relaxations of candidate slabs, 3 runs (at most 112 atoms): from 72 s (1 face) to 7.3 min (14 faces) on 16 vCPUs (AMD EPYC), summing to 10 min.", "r²SCAN relaxation in a fixed cell, 6 runs (cell with vacuum): from 21 s (24 atoms, 25 k-points, 6 steps) to 3.8 min (48 atoms, 15 k-points, 11 steps) on 16 vCPUs (AMD EPYC), summing to 12 min.", "r²SCAN single point, 10 runs: from 20 s (24 atoms, 64 k-points, cell with vacuum) to 2.9 min (48 atoms, 200 k-points) on 16 vCPUs (AMD EPYC), summing to 18 min.", "Together these used 11 vCPU-hours.", "These runs were for 6 cuts of its faces together."]}}